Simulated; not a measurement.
{"series": "Guests put into the same voids of amorphous Zr₆₁Ni₃₉, in which only the guest changes", "guest": "Au", "host": "amorphous Zr₆₁Ni₃₉", "what": "One extra Au atom, put in turn into each cell's roomiest void and the roomiest that lies 4.5 Å or more from that, and the lowest way that was found out of the place in which it comes to rest. That can be the site of a host atom, which it has pushed away. These are single hops, often uphill or with neighbours moving too, and not a path across the film.", "method": "Plane-wave PAW DFT in our DFT code, in neutral cells at the host's own lattice, with a Gaussian smearing of 0.1 eV and no vibrational terms. r²SCAN relaxed the atoms to about 0.025 eV/Å, and ran climbing-image elastic bands to 0.06, at the one k-point (¼, ¼, ¼) and without the program's default test that a top has only one unstable direction. Its energies are single points with a search for lower electronic states, on a shifted 2×2×2 mesh, with a smooth cutoff centred on 510 eV, and are extrapolated to no smearing. PBEsol and RPBE have the same structures, scaled to the host's volume in that functional, with no relaxation or search of their own, so a very low barrier can come out negative. They start from r²SCAN's state, or for a foreign guest from V to Ni afresh, with a moment on it.", "search": "The learned potential PET-MAD-S 1.6 let the guest fall, up to six times, to any lower state that it found within 2 Å or behind a barrier under 0.3 eV. It then pulled it in up to 16 directions until it rested in a well 2 Å or more away, and relaxed up to six of those paths. r²SCAN ran up to four of the lowest. From r²SCAN's start, the learned potential PET-MAD then made bands to up to 32 points around the guest, and r²SCAN ran up to three of the lowest. Where r²SCAN met a lower start, both searches proposed again from there, for up to six rounds in all. r²SCAN's lowest band from the last start that moves the guest 1.8 Å or more is given, with any that ends in a well preferred.", "definitions": "The solution energy is the cell's with the guest, less the host's and that of an atom of the guest's element. Where the host relaxed to a lower state once the guest was taken out, that state is the reference (host_settled_by_eV). The barrier is the path's top over its start, and the top over the element is the sum of those two. Any settling of the glass along the path counts in its top and end. An element's reference is its crystal, relaxed in each functional: face-centred cubic Au. A rate is (kT/h) exp(−barrier/kT), with that prefactor assumed, for a guest that is already at the start. It ignores the hop back, and so is no rate of diffusion. Neighbours lie within 0.45 Å of the sum of the two covalent radii. Charges and volumes are Bader's, and are null where the program warned of unstable basins at or beside the guest, and for Be, whose charges proved erratic. Moments are Hirshfeld's, and in a host that is otherwise no magnet a small one on the cell alone may be an artefact. atoms_near lists those within 3.6 Å of the guest, by their x, y and z from it in Å. band is at the one k-point, and gives each image's distance of the guest from its start in Å, and its energy in eV. Of the other bands, an unfinished one was usually stopped as too high, so its top is no saddle, and one to no well ends under 0.05 eV below its top. band's_warnings are the program's own codes. estimated_change_at_a_relaxed_volume_eV comes from the pressures and the bulk modulus, and isn't included in any value.", "lab_check": "This missed its check. In 16 scored cases in glasses of metals alone, the main method's mean barrier was on average 48% from the measured activation energy of diffusion (Hahn et al., 1987; Dörner and Mehrer, 1991; Sharma et al., 1994; Faupel et al., 2003; Rigoni et al., 2024), and too low in all, where our mark was 20%. So these single hops' barriers and rates shouldn't be taken for those of long-range diffusion. Changes between guests in one glass were off by a mean of 0.18 eV, or 65% of their measured size, and 8 of the 8 over 0.3 eV had the right sign. Ag's mean barrier in CuZr was 32% over a doubtful measurement that we had set aside beforehand. No solution energy was checked.", "known_errors": "Sites differ, so in nitrides and carbides a case's mean solution energy has a standard error of about 0.24 eV (34% of its typical size), and its mean barrier one of 0.23 eV (18%). In other hosts those are 0.16 eV (26%) and 0.18 eV (16%). A missed path leaves a barrier too high, and a missed site leaves a solution energy too high and usually its barrier too low. A settling of the glass that no run exposed counts as binding, and leaves a solution energy too low. The later rounds of the search lowered the first round's top by over 0.1 eV in 161 of 791 voids. In 5% of hops the motion across the top is chiefly the host's, so the barrier of the guest's own step may differ. In 15 cases, a search twice as hard from another seed moved 90 solution energies by a mean of 0.24 eV (31% of their mean size): 22 down and 14 up by over 0.1 eV, and at worst by 2.0. It moved 88 barriers by a mean of 0.29 eV (22% of their mean size): 22 down and 24 up by over 0.1 eV, and at worst by 2.5. It moved those 15 cases' mean barriers by a mean of 0.16 eV (12% of their mean size). Going from the one k-point to the mesh moved 1309 barriers of voids and vacancies by a mean of 0.05 eV (5% of their mean size), and a 3×3×3 mesh then moved 16 voids' barriers by a mean of 0.02 eV (1% of their mean size). VASP's r²SCAN, on the same structures, differed from 23 barriers by a mean of 0.005 eV (0.5% of their mean size). The test of a top's order left 13 voids' barriers unchanged, 12 of them in metallic glasses. Three more, in trial cells of nitrides, gave no comparison, as the repeat found a lower start. No larger cell was tried.", "the_host": {"cells": "3 periodic cells with no surface, chosen from four or five for a low energy and no strong Bragg peak, though so small a cell can be partly ordered or demixed. Learned potentials quenched them from the melt (NEP89, under 1 GPa, at about 1 and 2 K/ps). The learned PET-MAD-S 1.6 annealed each briefly and kept whichever of 530 or more local disturbances, swaps of unlike atoms among them, lowered it, and r²SCAN relaxed it to about zero stress. Such a glass can still settle further, and a deposited film can be more porous, less pure or crystalline.", "atoms_in_a_cell": {"Ni": 39, "Zr": 61}, "in_r²SCAN_without_spin": {"density_g_cm3": 7.21, "one_cell's_rough_bulk_modulus_GPa": 120, "states_at_the_Fermi_level_per_eV_and_atom": 0.94}}, "over_the_voids": {"solution_energy_eV": {"count": 6, "mean": {"r²SCAN": -0.8, "PBEsol": -0.85, "RPBE": -0.76}, "r²SCAN's_range": [-1.42, 0.18], "r²SCAN's_standard_error": 0.22, "methods'_agreement_beyond_0.05_eV": {"on_each_member's_sign": {"agree": 6, "disagree": 0}, "on_each_pair's_order": {"agree": 12, "disagree": 1, "too_close_to_tell": 2}}}, "barrier_eV": {"count": 6, "mean": {"r²SCAN": 0.89, "PBEsol": 0.91, "RPBE": 0.86}, "r²SCAN's_range": [0.42, 1.39], "r²SCAN's_standard_error": 0.16, "methods'_agreement_beyond_0.05_eV": {"on_each_member's_sign": {"agree": 6, "disagree": 0}, "on_each_pair's_order": {"agree": 14, "disagree": 1}}}, "top_over_the_element_eV": {"count": 6, "mean": {"r²SCAN": 0.09, "PBEsol": 0.06, "RPBE": 0.09}, "r²SCAN's_range": [-0.43, 0.73], "r²SCAN's_standard_error": 0.18, "methods'_agreement_beyond_0.05_eV": {"on_each_member's_sign": {"agree": 5, "disagree": 0, "too_close_to_tell": 1}, "on_each_pair's_order": {"agree": 14, "disagree": 1}}}}, "voids": [{"cell": 1, "took_the_site_of_a_host_atom": "Ni", "solution_energy_eV": {"r²SCAN": -0.95, "PBEsol": -0.92, "RPBE": -0.83}, "barrier_eV": {"r²SCAN": 1.39, "PBEsol": 1.27, "RPBE": 1.2}, "top_over_the_element_eV": {"r²SCAN": 0.43, "PBEsol": 0.35, "RPBE": 0.37}, "end_over_start_eV": {"r²SCAN": 0.17, "PBEsol": 0.18, "RPBE": 0.22}, "log10_of_the_hop's_rate_per_s": {"100 °C": {"r²SCAN": -5.8, "PBEsol": -4.3, "RPBE": -3.3, "spread": 2.5}, "400 °C": {"r²SCAN": 2.8, "PBEsol": 3.6, "RPBE": 4.2, "spread": 1.4}}, "in_r²SCAN": {"start's_distance_from_the_void_Å": 1.9, "at_the_start": {"neighbours": {"Ni": {"count": 1, "shortest_Å": 2.56, "mean_Å": 2.56}, "Zr": {"count": 8, "shortest_Å": 2.7, "mean_Å": 2.92}}, "charge_e": null, "moment_μB": 0.0, "atoms_near": "Ni 0.25 1.66 1.94; Zr -0.28 0.97 -2.50; Zr -0.29 -2.73 0.53; Zr 2.50 0.41 1.19; Zr 1.93 -1.60 -1.52; Zr -1.28 -0.39 2.63; Zr -2.58 -0.84 -1.21; Zr -2.02 2.10 0.88; Zr 1.28 2.93 -0.28; Ni 1.19 -1.58 2.81"}, "host_atoms_displaced_over_1_Å_at_the_start": {"Ni": 1}, "rise_in_the_cell's_pressure_on_insertion_GPa": 1.18, "estimated_change_at_a_relaxed_volume_eV": {"solution_energy": -0.06, "barrier": -0.01}, "at_the_top": {"neighbours": {"Ni": {"count": 1, "shortest_Å": 2.52, "mean_Å": 2.52}, "Zr": {"count": 7, "shortest_Å": 2.64, "mean_Å": 3.0}}, "charge_e": -1.76, "volume_Å³": 27.3, "moment_μB": 0.0, "atoms_near": "Ni -1.96 -1.56 0.24; Zr 2.17 -0.87 1.23; Zr -0.51 -0.29 -2.63; Zr -2.34 1.04 0.89; Zr 1.72 2.00 -0.66; Ni 0.94 1.50 2.51; Zr -1.17 -1.57 2.59; Zr -1.67 2.57 -1.66; Zr 1.60 -2.72 -1.57"}, "moving_most_across_the_top": "the guest", "at_the_end": {"neighbours": {"Ni": {"count": 1, "shortest_Å": 2.47, "mean_Å": 2.47}, "Zr": {"count": 10, "shortest_Å": 2.73, "mean_Å": 3.07}}, "charge_e": -2.0, "volume_Å³": 27.3, "moment_μB": 0.0}, "jump_Å": 3.89, "neighbours_left_behind": 6, "other_atoms_that_moved_over_1_Å": ["Ni 2.7", "Ni 1.6"], "band": [[0.0, 0.0], [0.7, 0.71], [1.7, 1.06], [1.9, 1.25], [0.8, 1.07], [0.2, 0.88], [1.3, 1.42], [2.2], [2.6, 0.58], [3.2, 0.24], [3.9, 0.22]], "other_bands'_tops_eV": ["1.47", "1.57", "2.11 (unfinished)", "2.18 (unfinished)", "2.42 (unfinished)", "1.69 (unfinished)"], "proposed_paths_that_gave_no_band": 1, "moved_with_spin": false, "rise_in_the_cell's_pressure_from_start_to_top_GPa": 0.05}}, {"cell": 1, "took_the_site_of_a_host_atom": "Zr", "solution_energy_eV": {"r²SCAN": 0.18, "PBEsol": 0.17, "RPBE": 0.23}, "barrier_eV": {"r²SCAN": 0.55, "PBEsol": 0.47, "RPBE": 0.52}, "top_over_the_element_eV": {"r²SCAN": 0.73, "PBEsol": 0.64, "RPBE": 0.76}, "end_over_start_eV": {"r²SCAN": -0.9, "PBEsol": -0.92, "RPBE": -0.86}, "log10_of_the_hop's_rate_per_s": {"100 °C": {"r²SCAN": 5.5, "PBEsol": 6.5, "RPBE": 5.8, "spread": 1.0}, "400 °C": {"r²SCAN": 9.1, "PBEsol": 9.6, "RPBE": 9.2, "spread": 0.5}}, "in_r²SCAN": {"start's_distance_from_the_void_Å": 1.4, "at_the_start": {"neighbours": {"Ni": {"count": 4, "shortest_Å": 2.68, "mean_Å": 2.8}, "Zr": {"count": 5, "shortest_Å": 2.67, "mean_Å": 2.84}}, "charge_e": -1.51, "volume_Å³": 24.9, "moment_μB": 0.0, "atoms_near": "Zr -0.65 0.51 -2.54; Ni -1.39 -1.73 1.50; Ni -0.21 2.77 0.27; Zr 1.36 -1.95 1.49; Zr 2.25 1.64 0.47; Ni -0.68 -2.67 -0.69; Zr -1.63 1.14 2.03; Ni 2.41 -1.43 -0.81; Zr -2.94 -0.80 -0.30; Zr 0.59 -2.20 -2.74; Zr 1.27 0.46 3.33"}, "host_atoms_displaced_over_1_Å_at_the_start": {"Ni": 1, "Zr": 1}, "rise_in_the_cell's_pressure_on_insertion_GPa": 1.34, "estimated_change_at_a_relaxed_volume_eV": {"solution_energy": -0.08, "barrier": 0.0}, "at_the_top": {"neighbours": {"Ni": {"count": 3, "shortest_Å": 2.51, "mean_Å": 2.69}, "Zr": {"count": 6, "shortest_Å": 2.69, "mean_Å": 2.93}}, "charge_e": -1.43, "volume_Å³": 25.2, "moment_μB": 0.0, "atoms_near": "Ni -1.29 -1.14 1.83; Zr -0.39 1.38 -2.27; Ni 2.55 -0.96 -0.50; Zr 1.61 -1.21 1.89; Ni -2.03 -0.67 -1.80; Zr 0.37 -1.72 -2.33; Zr 2.10 2.11 0.70; Zr -3.05 -0.17 0.32; Zr -1.31 1.71 2.20; Ni -0.14 3.56 0.31; Zr 2.51 0.71 -2.46"}, "moving_most_across_the_top": "the guest", "at_the_end": {"neighbours": {"Ni": {"count": 3, "shortest_Å": 2.67, "mean_Å": 2.8}, "Zr": {"count": 9, "shortest_Å": 2.65, "mean_Å": 2.99}}, "charge_e": -1.74, "volume_Å³": 24.6, "moment_μB": 0.0}, "jump_Å": 2.94, "neighbours_left_behind": 3, "other_atoms_that_moved_over_1_Å": ["Ni 2.7", "Ni 2.3", "Zr 2.1"], "band": [[0.0, 0.0], [0.1, 0.13], [0.1, 0.31], [0.2, 0.5], [0.3, 0.34], [0.2, 0.46], [0.6, 0.57], [1.7, 0.46], [2.5, 0.52], [2.8, -0.38], [2.9, -0.89]], "other_bands'_tops_eV": ["0.60", "0.61", "0.63", "0.79", "0.79 (unfinished)"], "moved_with_spin": false, "rise_in_the_cell's_pressure_from_start_to_top_GPa": -0.02}}, {"cell": 2, "solution_energy_eV": {"r²SCAN": -1.42, "PBEsol": -1.53, "RPBE": -1.47}, "barrier_eV": {"r²SCAN": 1.27, "PBEsol": 1.35, "RPBE": 1.29}, "top_over_the_element_eV": {"r²SCAN": -0.15, "PBEsol": -0.18, "RPBE": -0.19}, "end_over_start_eV": {"r²SCAN": 0.3, "PBEsol": 0.33, "RPBE": 0.45}, "log10_of_the_hop's_rate_per_s": {"100 °C": {"r²SCAN": -4.2, "PBEsol": -5.3, "RPBE": -4.5, "spread": 1.1}, "400 °C": {"r²SCAN": 3.7, "PBEsol": 3.1, "RPBE": 3.5, "spread": 0.6}}, "in_r²SCAN": {"start's_distance_from_the_void_Å": 0.4, "at_the_start": {"neighbours": {"Ni": {"count": 2, "shortest_Å": 2.92, "mean_Å": 2.98}, "Zr": {"count": 8, "shortest_Å": 2.68, "mean_Å": 2.96}}, "charge_e": -1.79, "volume_Å³": 26.0, "moment_μB": 0.0, "atoms_near": "Zr -1.39 -1.24 -1.93; Zr -0.26 -1.22 2.46; Zr 0.31 2.39 1.37; Zr 2.72 -0.36 0.50; Zr -1.84 1.82 -1.27; Ni -1.78 1.05 2.06; Zr 1.55 -0.69 -2.43; Ni -1.75 -2.40 0.64; Ni 0.35 1.64 -2.59; Zr 1.23 -3.09 0.09; Zr 2.39 2.41 -0.90"}, "host_atoms_displaced_over_1_Å_at_the_start": {"Ni": 1}, "rise_in_the_cell's_pressure_on_insertion_GPa": 1.07, "estimated_change_at_a_relaxed_volume_eV": {"solution_energy": -0.06, "barrier": -0.02}, "at_the_top": {"neighbours": {"Ni": {"count": 1, "shortest_Å": 2.47, "mean_Å": 2.47}, "Zr": {"count": 8, "shortest_Å": 2.62, "mean_Å": 2.98}}, "charge_e": -1.97, "volume_Å³": 27.6, "moment_μB": 0.0, "atoms_near": "Ni 0.41 2.35 -0.65; Zr 1.13 -1.88 -1.44; Zr -2.63 0.77 0.20; Zr -0.11 1.53 2.34; Zr -1.82 -2.18 -0.19; Zr 2.07 -1.27 1.65; Zr 2.69 1.33 0.11; Zr -1.57 -0.52 -2.98; Zr -0.75 -1.74 2.90"}, "moving_most_across_the_top": "Ni, 2.5 Å from the guest", "at_the_end": {"neighbours": {"Ni": {"count": 1, "shortest_Å": 2.75, "mean_Å": 2.75}, "Zr": {"count": 9, "shortest_Å": 2.81, "mean_Å": 2.98}}, "charge_e": -2.09, "volume_Å³": 28.3, "moment_μB": 0.0}, "jump_Å": 2.51, "neighbours_left_behind": 5, "other_atoms_that_moved_over_1_Å": ["Ni 3.2", "Ni 1.2", "Zr 1.1"], "band": [[0.0, 0.0], [0.0, 0.07], [0.0, 0.13], [0.1, 0.41], [0.2, 0.62], [0.6, 0.91], [1.1, 0.99], [1.5], [2.1, 0.72], [2.4, 0.27], [2.5, 0.12]], "other_bands'_tops_eV": ["1.25", "1.45 (to no well)", "1.25 (unfinished)", "1.36 (unfinished)", "1.81 (unfinished)"], "moved_with_spin": false, "rise_in_the_cell's_pressure_from_start_to_top_GPa": 0.19}}, {"cell": 2, "solution_energy_eV": {"r²SCAN": -0.85, "PBEsol": -1.01, "RPBE": -0.95}, "barrier_eV": {"r²SCAN": 0.42, "PBEsol": 0.36, "RPBE": 0.38}, "top_over_the_element_eV": {"r²SCAN": -0.43, "PBEsol": -0.64, "RPBE": -0.57}, "end_over_start_eV": {"r²SCAN": 0.01, "PBEsol": -0.07, "RPBE": 0.02}, "log10_of_the_hop's_rate_per_s": {"100 °C": {"r²SCAN": 7.2, "PBEsol": 8.0, "RPBE": 7.8, "spread": 0.8}, "400 °C": {"r²SCAN": 10.0, "PBEsol": 10.4, "RPBE": 10.3, "spread": 0.4}}, "in_r²SCAN": {"start's_distance_from_the_void_Å": 1.2, "at_the_start": {"neighbours": {"Ni": {"count": 2, "shortest_Å": 2.75, "mean_Å": 2.75}, "Zr": {"count": 8, "shortest_Å": 2.79, "mean_Å": 2.97}}, "charge_e": -1.82, "volume_Å³": 26.3, "moment_μB": 0.0, "atoms_near": "Ni 2.15 0.16 1.70; Ni -1.05 -2.51 -0.39; Zr 0.74 -2.08 1.70; Zr -0.96 2.16 -1.55; Zr -2.68 0.79 0.76; Zr -0.15 -0.96 -2.74; Zr 2.26 0.94 -1.70; Zr 1.45 2.55 0.76; Zr -0.34 0.50 2.99; Zr 2.56 -1.81 -0.93; Ni -0.96 2.79 1.63"}, "host_atoms_displaced_over_1_Å_at_the_start": {"Ni": 1, "Zr": 1}, "rise_in_the_cell's_pressure_on_insertion_GPa": 0.99, "estimated_change_at_a_relaxed_volume_eV": {"solution_energy": -0.05, "barrier": 0.02}, "at_the_top": {"neighbours": {"Ni": {"count": 2, "shortest_Å": 2.61, "mean_Å": 2.75}, "Zr": {"count": 8, "shortest_Å": 2.64, "mean_Å": 2.95}}, "charge_e": -1.77, "volume_Å³": 25.9, "moment_μB": 0.0}, "moving_most_across_the_top": "the guest", "at_the_end": {"neighbours": {"Ni": {"count": 2, "shortest_Å": 2.7, "mean_Å": 2.78}, "Zr": {"count": 8, "shortest_Å": 2.63, "mean_Å": 2.93}}, "charge_e": -1.85, "volume_Å³": 26.2, "moment_μB": 0.0}, "jump_Å": 2.84, "neighbours_left_behind": 6, "other_atoms_that_moved_over_1_Å": ["Ni 2.8", "Ni 2.3", "Zr 2.2", "Zr 2.2", "Ni 1.8", "Ni 1.7", "Zr 1.6", "Ni 1.5", "Ni 1.3", "Ni 1.3", "Ni 1.2", "Zr 1.2", "Zr 1.1", "Zr 1.0"], "band": [[0.0, 0.0], [0.4, 0.02], [1.1, 0.12], [1.2, 0.17], [1.3, 0.34], [1.3, 0.19], [2.0, 0.39], [2.6, 0.46], [2.7, 0.32], [2.7, 0.37], [2.8, 0.08]], "other_bands'_tops_eV": ["0.78", "1.14 (unfinished)", "1.15 (unfinished)", "1.33 (unfinished)"], "proposed_paths_that_gave_no_band": 2, "moved_with_spin": false, "rise_in_the_cell's_pressure_from_start_to_top_GPa": -0.17}}, {"cell": 3, "solution_energy_eV": {"r²SCAN": -1.0, "PBEsol": -0.97, "RPBE": -0.93}, "barrier_eV": {"r²SCAN": 0.75, "PBEsol": 0.92, "RPBE": 0.83}, "top_over_the_element_eV": {"r²SCAN": -0.25, "PBEsol": -0.05, "RPBE": -0.09}, "end_over_start_eV": {"r²SCAN": 0.57, "PBEsol": 0.71, "RPBE": 0.61}, "log10_of_the_hop's_rate_per_s": {"100 °C": {"r²SCAN": 2.7, "PBEsol": 0.4, "RPBE": 1.6, "spread": 2.3}, "400 °C": {"r²SCAN": 7.5, "PBEsol": 6.3, "RPBE": 6.9, "spread": 1.2}}, "in_r²SCAN": {"start's_distance_from_the_void_Å": 0.6, "at_the_start": {"neighbours": {"Ni": {"count": 3, "shortest_Å": 2.61, "mean_Å": 2.78}, "Zr": {"count": 8, "shortest_Å": 2.73, "mean_Å": 2.98}}, "charge_e": null, "moment_μB": 0.0, "atoms_near": "Ni 0.95 0.46 2.39; Ni -2.68 -0.02 -0.20; Zr -1.15 0.29 -2.46; Zr 1.34 -2.16 -1.10; Zr 0.79 2.68 -0.29; Zr 2.80 0.12 0.27; Zr -1.59 0.74 2.25; Zr -1.35 -2.24 1.14; Ni 1.33 -2.00 1.87; Ni -1.33 -2.30 -1.67; Zr -2.29 2.60 -0.45; Zr 1.75 1.35 -2.78"}, "host_atoms_displaced_over_1_Å_at_the_start": {"Ni": 1}, "rise_in_the_cell's_pressure_on_insertion_GPa": 1.21, "estimated_change_at_a_relaxed_volume_eV": {"solution_energy": -0.05, "barrier": -0.04}, "at_the_top": {"neighbours": {"Ni": {"count": 2, "shortest_Å": 2.5, "mean_Å": 2.59}, "Zr": {"count": 8, "shortest_Å": 2.71, "mean_Å": 2.96}}, "charge_e": -1.72, "volume_Å³": 25.4, "moment_μB": 0.0}, "moving_most_across_the_top": "the guest", "at_the_end": {"neighbours": {"Ni": {"count": 2, "shortest_Å": 2.59, "mean_Å": 2.8}, "Zr": {"count": 8, "shortest_Å": 2.7, "mean_Å": 2.96}}, "charge_e": -1.76, "volume_Å³": 26.2, "moment_μB": 0.0}, "jump_Å": 2.56, "neighbours_left_behind": 5, "other_atoms_that_moved_over_1_Å": ["Zr 1.1", "Zr 1.0"], "band": [[0.0, 0.0], [0.1, 0.04], [0.2, 0.05], [0.4, 0.15], [0.8, 0.35], [1.2, 0.62], [1.7, 0.72], [2.1, 0.67], [2.6, 0.6]], "other_bands'_tops_eV": ["0.72", "1.04", "1.04 (unfinished)", "1.14 (unfinished)"], "moved_with_spin": false, "rise_in_the_cell's_pressure_from_start_to_top_GPa": 0.37}}, {"cell": 3, "solution_energy_eV": {"r²SCAN": -0.79, "PBEsol": -0.85, "RPBE": -0.64}, "barrier_eV": {"r²SCAN": 0.98, "PBEsol": 1.1, "RPBE": 0.92}, "top_over_the_element_eV": {"r²SCAN": 0.19, "PBEsol": 0.25, "RPBE": 0.29}, "end_over_start_eV": {"r²SCAN": 0.77, "PBEsol": 0.9, "RPBE": 0.82}, "log10_of_the_hop's_rate_per_s": {"100 °C": {"r²SCAN": -0.3, "PBEsol": -1.9, "RPBE": 0.4, "spread": 2.3}, "400 °C": {"r²SCAN": 5.8, "PBEsol": 4.9, "RPBE": 6.2, "spread": 1.3}}, "host_settled_by_eV": {"r²SCAN": 0.19}, "in_r²SCAN": {"start's_distance_from_the_void_Å": 1.0, "at_the_start": {"neighbours": {"Ni": {"count": 3, "shortest_Å": 2.71, "mean_Å": 2.8}, "Zr": {"count": 9, "shortest_Å": 2.76, "mean_Å": 3.03}}, "charge_e": null, "moment_μB": 0.0, "atoms_near": "Ni -1.37 2.32 -0.21; Zr 2.44 -0.13 1.30; Ni 1.22 -2.25 -1.06; Zr -0.44 1.06 -2.56; Zr -1.36 -2.06 -1.39; Zr -2.29 -1.37 1.07; Zr -0.34 1.66 2.32; Ni 0.33 -0.96 2.74; Zr 1.37 2.64 -0.31; Zr 2.66 -0.31 -1.82; Zr 0.43 -3.10 1.23; Zr -3.33 0.62 -0.91; Ni -2.87 1.39 1.63"}, "host_atoms_displaced_over_1_Å_at_the_start": {"Ni": 3, "Zr": 1}, "rise_in_the_cell's_pressure_on_insertion_GPa": 1.2, "estimated_change_at_a_relaxed_volume_eV": {"solution_energy": -0.08, "barrier": -0.03}, "at_the_top": {"neighbours": {"Ni": {"count": 1, "shortest_Å": 2.47, "mean_Å": 2.47}, "Zr": {"count": 7, "shortest_Å": 2.66, "mean_Å": 2.91}}, "charge_e": -1.83, "volume_Å³": 27.0, "moment_μB": 0.0, "atoms_near": "Ni 0.58 -2.36 0.47; Zr -1.53 1.42 -1.65; Zr 2.69 -0.18 -0.48; Zr 0.61 2.66 0.56; Zr -2.09 -1.89 -0.20; Zr -1.88 -0.28 2.26; Zr 1.59 0.14 2.51; Zr -0.92 -1.65 -2.86; Ni -2.04 2.72 1.04"}, "moving_most_across_the_top": "the guest", "at_the_end": {"neighbours": {"Ni": {"count": 1, "shortest_Å": 2.49, "mean_Å": 2.49}, "Zr": {"count": 9, "shortest_Å": 2.69, "mean_Å": 3.02}}, "charge_e": -1.87, "volume_Å³": 27.0, "moment_μB": 0.0}, "jump_Å": 2.13, "neighbours_left_behind": 5, "other_atoms_that_moved_over_1_Å": ["Zr 1.5", "Ni 1.4", "Zr 1.2", "Ni 1.1"], "band": [[0.0, 0.0], [0.2, 0.35], [0.4, 0.61], [0.5, 0.78], [1.4, 1.0], [2.1, 0.78], [2.4, 0.87], [2.8, 0.62], [2.8, 0.62], [2.4, 0.87], [2.1, 0.78]], "band's_warnings": ["neb_end_point"], "other_bands'_tops_eV": ["1.04", "1.04", "1.05", "1.68", "1.25 (to no well)", "1.90 (unfinished)"], "moved_with_spin": false, "rise_in_the_cell's_pressure_from_start_to_top_GPa": 0.25}}], "run_times": ["a search for paths on the learned potential PET-MAD-S 1.6 (101 atoms): 3,215 s on 16 vCPUs (AMD EPYC).", "r²SCAN relaxations and elastic bands in our DFT code, for a guest in a void, 14 runs (101 atoms): 58 to 324 s each on one H200.", "searches for saddles and their ends with the learned potential PET-MAD, and not DFT, 6 runs (101 atoms): 1,196 to 4,211 s each on 16 vCPUs (AMD EPYC, Intel Xeon).", "a search for paths on the learned potential PET-MAD-S 1.6, 2 runs (101 atoms): 1,572 to 1,782 s each on 4 vCPUs (Intel Xeon).", "searches for lower electronic states, and single points in r²SCAN, PBEsol and RPBE, in our DFT code, 8 runs (100 to 101 atoms): 44 to 162 s each on one H200.", "r²SCAN relaxation of an element's crystal in our DFT code (1 atoms): 7 s on 8 vCPUs (AMD EPYC).", "PBEsol relaxation of an element's crystal in our DFT code (1 atoms): 7 s on 8 vCPUs (AMD EPYC).", "RPBE relaxation of an element's crystal in our DFT code (1 atoms): 7 s on 8 vCPUs (AMD EPYC).", "searches for lower electronic states, and single points in r²SCAN, PBEsol and RPBE, in our DFT code, 2 runs (100 atoms): 48 to 51 s each on one H100."]}